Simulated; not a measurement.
{"material": "amorphous Ge₆₁Ti₃₉ oxide", "family": "optical oxide films and glasses", "design": {"base": "Ti", "second": "Ge", "second_percent": 61, "third": null, "third_percent": 0, "fourth": null, "fourth_percent": 0}, "nominal_atomic_percent": {"Ge": 20.33, "O": 66.67, "Ti": 13.0}, "method": "One cell of this glass, which learned potentials quenched from the melt and DFT then relaxed. One cell's values scatter about the glass's. Springs kept the hot anions from pairing. So fast a quench leaves more disorder than a real glass has, and the composition may really crystallise or unmix. VASP then calculated the cells in r²SCAN+rVV10 at one k-point, without spin. A cell counts as relaxed if no force is over 0.15 eV/Å. A learned potential proposes how the ions follow a strain or a field, and directions in which it slides are pinned. That can leave one cell's modulus a fifth too high. The moduli are Voigt's averages, an upper bound. Neighbours are counted within 1.32 times the cation's usual distance to its three nearest anions, and their means are over the cations. The mean bond length averages each kind of bond's median. The formation energy is from the elements' crystals and molecules, whose runs had their own cutoff and k-meshes, with no correction. The electrons' responses are plain r²SCAN's. The spectrum is of independent electrons on a finer mesh, with the empty bands raised by HSE06's shift. Tauc's line is fitted where α is 30,000 to 200,000 per cm, and no gap is given where it ends well below the cells' lowest transitions. The index is at 633 nm, from ε∞ in a finite field, with that spectrum's dispersion.", "check_against_measurements": {"summary": "Against measurements on dense films and bulk glasses of oxides and oxynitrides, this method's mean error, and its root-mean-square error in a change, were: density 1% low and 5% (45 cases); Young's modulus 18% low and 21% (29 cases); index 1% high and 3% (34 cases); dielectric constant κ 3% low and 37% (76 cases); Tauc gap 13% low and 23% (31 cases, and 1 with no value). Over amorphous materials of all sorts, they were 1% high and 2% for 50 bond lengths, and 1% high and 13% for 53 coordination numbers. No formation energy or thermal conductivity was compared.", "properties": {"density": {"bar": "met", "least_change_taken_as_resolved": "12%"}, "Young's modulus": {"bar": "missed, with an error in a change of 21% (23% among films), against a bar of 11% and 64% for predicting no change", "least_change_taken_as_resolved": "26%"}, "refractive index": {"bar": "missed, with an error in a change of 4.1% among films, against a bar of 3.5% and 19% for predicting no change", "least_change_taken_as_resolved": "7%"}, "dielectric constant κ": {"bar": "missed, with an error in a change of 37% (45% among films), against a bar of 15% and 90% for predicting no change", "least_change_taken_as_resolved": "57%"}, "Tauc gap": {"bar": "missed, with an error in a change of 23%, against a bar of 9% and 39% for predicting no change", "least_change_taken_as_resolved": "26%"}, "mean bond length": {"bar": "missed, with an error in a change of 2.7% among films, against a bar of 2% and 22% for predicting no change", "least_change_taken_as_resolved": "4%"}, "mean coordination number": {"bar": "missed, with an error in a change of 13% (15% among films), against a bar of 10% and 69% for predicting no change", "least_change_taken_as_resolved": "17%"}}}, "atoms_in_the_cell": {"Ge": 20, "O": 66, "Ti": 13}, "density_g_per_cm3": 3.595, "youngs_modulus_gpa": 56.604, "mean_coordination": 4.485, "mean_bond_length_angstrom": 1.799, "formation_energy_ev_per_atom": -2.327, "static_dielectric_constant": 9.227, "refractive_index": 1.845, "tauc_gap_ev": 4.726, "bulk_modulus_gpa": 42.555, "shear_modulus_gpa": 22.14, "electronic_dielectric_constant": 3.291, "hse06_gap_between_levels_at_gamma_ev": 4.817, "failures": [], "structure_from_the_learned_potential": {"cubic_cell_side_angstrom": 11.318, "positions_angstrom": {"Ge": [[5.904, 9.382, 3.894], [1.071, 9.89, 10.358], [3.382, 10.567, 5.681], [6.797, 6.386, 0.972], [4.826, 2.023, 5.518], [1.247, 6.702, 6.744], [9.416, 10.271, 8.774], [7.512, 0.504, 5.538], [4.884, 5.596, 10.076], [4.006, 3.831, 3.253], [9.436, 10.273, 3.827], [5.509, 1.794, 1.196], [10.068, 8.469, 6.259], [5.499, 1.687, 9.397], [7.505, 9.095, 10.884], [8.306, 0.32, 1.29], [6.394, 4.105, 7.433], [2.58, 0.975, 0.852], [4.894, 8.65, 1.004], [9.736, 3.002, 0.261]], "O": [[3.621, 9.656, 7.124], [0.146, 1.955, 4.703], [8.473, 5.741, 4.496], [2.61, 2.66, 0.451], [0.069, 3.544, 0.237], [8.827, 4.144, 1.195], [10.815, 5.154, 2.986], [7.271, 10.295, 4.435], [8.746, 0.552, 8.806], [8.388, 8.968, 9.373], [1.492, 3.69, 9.203], [5.008, 5.028, 4.036], [4.309, 9.936, 4.36], [9.152, 0.442, 4.78], [2.141, 3.621, 6.873], [8.318, 1.964, 6.393], [5.141, 4.936, 8.422], [6.67, 2.474, 8.342], [1.391, 5.952, 5.178], [4.919, 3.385, 6.609], [6.298, 1.542, 4.754], [0.556, 8.684, 0.196], [1.809, 10.982, 5.257], [1.926, 0.846, 2.442], [9.249, 7.05, 6.856], [4.087, 7.119, 9.994], [7.879, 10.785, 11.16], [5.439, 8.648, 8.279], [3.189, 8.797, 0.974], [6.856, 10.902, 6.892], [10.574, 2.426, 7.602], [1.75, 5.873, 0.291], [3.888, 2.161, 8.845], [9.152, 3.005, 9.957], [8.762, 10.247, 2.228], [9.619, 9.931, 7.072], [2.474, 4.51, 2.83], [9.586, 8.708, 4.596], [11.108, 10.637, 3.399], [9.653, 1.394, 0.996], [3.553, 4.476, 10.196], [4.29, 0.545, 1.009], [11.002, 10.401, 9.465], [9.015, 3.122, 3.849], [6.744, 5.346, 6.122], [5.756, 9.042, 10.86], [5.836, 9.555, 2.169], [6.427, 5.41, 10.863], [5.015, 3.289, 1.94], [7.294, 5.655, 2.473], [6.112, 7.709, 4.376], [4.284, 0.611, 6.425], [5.997, 2.323, 10.921], [0.308, 5.651, 7.773], [5.181, 6.949, 1.395], [7.926, 7.678, 0.552], [8.158, 4.309, 7.765], [10.231, 4.257, 5.975], [2.279, 9.094, 9.366], [1.751, 0.06, 10.962], [3.672, 2.436, 4.29], [0.474, 8.254, 6.522], [5.392, 11.291, 9.294], [2.833, 6.886, 7.458], [6.951, 1.193, 1.973], [1.4, 7.281, 2.662]], "Ti": [[1.174, 5.665, 3.429], [8.836, 2.279, 8.336], [8.799, 5.411, 6.31], [3.585, 8.162, 8.54], [0.503, 3.835, 7.577], [0.949, 0.536, 3.9], [9.079, 4.675, 2.938], [1.791, 7.572, 0.932], [6.519, 5.974, 4.31], [9.858, 2.494, 5.339], [1.716, 4.082, 11.072], [5.395, 10.331, 7.76], [3.317, 3.749, 8.343]]}}, "structure_relaxed_by_dft": {"cubic_cell_side_angstrom": 11.308, "positions_angstrom": {"Ge": [[5.897, 9.392, 3.88], [1.063, 9.87, 10.345], [3.365, 10.563, 5.685], [6.785, 6.373, 0.985], [4.812, 2.025, 5.519], [1.273, 6.683, 6.725], [9.404, 10.267, 8.76], [7.509, 0.515, 5.526], [4.874, 5.591, 10.084], [3.994, 3.826, 3.245], [9.436, 10.268, 3.819], [5.517, 1.784, 1.202], [10.081, 8.466, 6.251], [5.498, 1.669, 9.392], [7.501, 9.079, 10.866], [8.308, 0.312, 1.284], [6.39, 4.098, 7.427], [2.588, 0.959, 0.854], [4.874, 8.643, 0.985], [9.72, 3.01, 0.271]], "O": [[3.621, 9.623, 7.11], [0.155, 1.996, 4.68], [8.454, 5.756, 4.503], [2.614, 2.646, 0.44], [0.066, 3.552, 0.262], [8.805, 4.153, 1.205], [10.801, 5.156, 2.983], [7.274, 10.304, 4.413], [8.728, 0.558, 8.781], [8.387, 8.949, 9.351], [1.474, 3.661, 9.212], [4.994, 5.023, 4.036], [4.302, 9.952, 4.356], [9.162, 0.451, 4.779], [2.139, 3.614, 6.876], [8.298, 1.98, 6.38], [5.137, 4.916, 8.433], [6.661, 2.461, 8.328], [1.412, 5.913, 5.164], [4.9, 3.384, 6.618], [6.284, 1.553, 4.741], [0.523, 8.665, 0.19], [1.788, 11.0, 5.28], [1.952, 0.859, 2.456], [9.267, 7.049, 6.868], [4.093, 7.121, 9.991], [7.883, 10.773, 11.135], [5.445, 8.623, 8.266], [3.164, 8.789, 0.954], [6.865, 10.881, 6.878], [10.547, 2.424, 7.557], [1.738, 5.877, 0.303], [3.878, 2.159, 8.862], [9.161, 3.016, 9.945], [8.774, 10.224, 2.213], [9.633, 9.937, 7.053], [2.471, 4.509, 2.783], [9.597, 8.696, 4.585], [11.113, 10.641, 3.385], [9.651, 1.398, 0.997], [3.521, 4.492, 10.178], [4.3, 0.528, 1.002], [10.99, 10.413, 9.454], [8.991, 3.131, 3.86], [6.742, 5.333, 6.12], [5.748, 9.036, 10.835], [5.824, 9.548, 2.153], [6.413, 5.377, 10.877], [5.023, 3.281, 1.945], [7.277, 5.657, 2.495], [6.1, 7.72, 4.385], [4.282, 0.608, 6.437], [6.008, 2.31, 10.912], [0.327, 5.645, 7.77], [5.16, 6.94, 1.391], [7.918, 7.66, 0.553], [8.157, 4.3, 7.767], [10.219, 4.28, 5.968], [2.27, 9.07, 9.352], [1.745, 0.046, 10.96], [3.645, 2.439, 4.293], [0.503, 8.24, 6.493], [5.384, 11.262, 9.281], [2.861, 6.855, 7.443], [6.954, 1.179, 1.984], [1.396, 7.294, 2.684]], "Ti": [[1.176, 5.662, 3.41], [8.822, 2.286, 8.325], [8.799, 5.413, 6.316], [3.59, 8.148, 8.527], [0.504, 3.825, 7.594], [0.951, 0.556, 3.901], [9.062, 4.682, 2.956], [1.761, 7.569, 0.945], [6.502, 5.981, 4.319], [9.858, 2.496, 5.341], [1.711, 4.076, 11.078], [5.401, 10.307, 7.739], [3.319, 3.742, 8.34]]}}, "run_times": ["melt and quench on the learned potential PET-MAD-S 1.6 (with VASP's single points, to correct its pressure), 6 runs (99 to 102 atoms): 5,561 to 8,067 s each on 4 vCPUs (Intel Xeon).", "r²SCAN+rVV10 relaxation in VASP, 6 runs (99 to 102 atoms): 978 to 2,380 s each on 16 vCPUs (AMD EPYC).", "r²SCAN response to a field in VASP, 4 runs (99 to 102 atoms): 3,128 to 4,777 s each on 16 vCPUs (AMD EPYC, Intel Xeon).", "r²SCAN+rVV10 force constants in VASP, 4 runs (99 to 102 atoms): 1,084 to 1,682 s each on 16 vCPUs (AMD EPYC, Intel Xeon).", "r²SCAN+rVV10 elastic constants in VASP, 6 runs (99 to 102 atoms): 1,859 to 3,529 s each on 16 vCPUs (AMD EPYC, Intel Xeon).", "HSE06 levels in VASP, 4 runs (99 to 102 atoms): 279 to 419 s each on 16 vCPUs (AMD EPYC).", "r²SCAN optical spectrum in VASP, 4 runs (99 to 102 atoms): 556 to 1,495 s each on 16 vCPUs (AMD EPYC, Intel Xeon).", "r²SCAN response to a field in VASP (again, by damped steps, as the Born charges had missed their sum rule) (102 atoms): 4,621 s on 16 vCPUs (AMD EPYC)."]}